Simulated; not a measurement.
{"formula": "LiTlCeSe3", "space_group": "P2_1/m", "property": "orbital make-up of the electronic states", "method": {"name": "r²SCAN+rVV10, with Löwdin's projections of the states", "program": "our DFT code", "known_error": "In our tests on 61 crystals, our DFT code and VASP agreed within 0.05 eV on a centre and 1 point on a share nine times in ten, but another choice of orbitals often changes a share by 10 to 60% of itself, and typically moves a centre by 0.1 eV, or by 0.3 for an early metal's d and 0.7 for a metal's p."}, "notes": ["Our DFT code projects the states on free atoms' orbitals, made orthogonal by Löwdin's method, and our own script averages over energy, so counts and shares are approximate.", "A shell's centre is the mean energy of the middle 80% of its filled states, over all its element's atoms, and its marks are the means around their 10% and 90% points. Its count includes its share of the bonds, so a formally empty shell has one too.", "Energies are from the valence-band top, and states are counted down to −12 eV, or −17 for Tl 6s, Tl 6p, Ce 5d and Se 4p. A shell may have gaps between its marks, so its centre is a mean and needn't be a level. Weight in a distant band can pull a mark far out, and the centre too.", "The shares of the highest filled and the lowest empty state are means over any states that are degenerate with them. Those within 0.3 eV can differ, since a flatter band nearby can outweigh that state.", "The rest of the states lies in shells that aren't named, such as most elements' outer s, or in no orbital, as between the atoms. Most metals' empty p shells aren't projected on, so their neighbours' counts and shares take in part of that weight.", "The d shell of Ce is wide enough to take in part of the neighbours' states, so its weight in the filled states can be too high.", "These states are calculated without spin–orbit coupling, which would split Ce 4f, Se 4p and Tl 6p.", "The remaining notes are on the crystal's structure and ground state.", "r²SCAN leaves the 4f electron of trivalent Ce at the Fermi level, which can make an insulator a metal. A partly filled 4f shell has several states in r²SCAN, and a calculation can end in one that is up to 0.1 eV per atom above the lowest.", "Without spin–orbit coupling, a narrow gap in r²SCAN+rVV10 of a compound of Sb, Te, Hg or Tl can be too wide as well as too narrow."], "caution": "The crystal's structure or ground state is in some doubt; see the notes after the results.", "values": {"filled_shells": {"Tl 6s": {"electrons_per_atom": 1.9, "centre_eV": -4.0, "lower_mark_eV": -5.1, "upper_mark_eV": -0.6}, "Tl 6p": {"electrons_per_atom": 0.9, "centre_eV": null, "lower_mark_eV": null, "upper_mark_eV": -1.1}, "Ce 5d": {"electrons_per_atom": 2.1, "centre_eV": null, "lower_mark_eV": null, "upper_mark_eV": -1.0}, "Ce 4f": {"electrons_per_atom": 1.0, "centre_eV": -0.79, "lower_mark_eV": -1.7, "upper_mark_eV": -0.3}, "Se 4p": {"electrons_per_atom": 4.6, "centre_eV": -1.52, "lower_mark_eV": -2.9, "upper_mark_eV": -0.5}}, "shares_within_0.3_eV_of_the_valence_band_top_percent": {"Se 4p": 62, "Ce 4f": 20, "Tl 6s": 13, "Ce 5d": 2, "Tl 6p": 1, "the rest": 2}, "shares_within_0.3_eV_of_the_conduction_band_bottom_percent": {"Ce 4f": 96, "Se 4p": 2, "Ce 5d": 1}, "shares_of_the_highest_filled_state_percent": {"Se 4p": 57, "Ce 4f": 19, "Tl 6s": 17, "Ce 5d": 3, "the rest": 3}, "shares_of_the_lowest_empty_state_percent": {"Ce 4f": 99}}, "structure": {"cell": {"a": 8.78, "b": 4.262, "c": 9.196, "beta": 102.9}, "sites": [["Li", "2e", 0.0796, 0.25, 0.0913], ["Tl", "2e", 0.1934, 0.25, 0.7465], ["Ce", "2e", 0.6761, 0.25, 0.6609], ["Se", "2e", 0.1212, 0.25, 0.3748], ["Se", "2e", 0.5483, 0.25, 0.3396], ["Se", "2e", 0.7896, 0.25, 0.9663]], "relaxed_in": "r²SCAN+rVV10", "starting_structure": "a calculated one from the Alexandria database"}, "ground_state": {"method": "r²SCAN+rVV10", "program": "our DFT code", "energy_above_hull_meV_per_atom": 67, "magnetic_order": "none"}, "notes_on_the_results": {"notes": ["Part of Tl 6p lies far down, among the s bands, which pull its lower mark down to −11.6 eV, and can pull its centre too, which comes out at −3.38 eV, so neither is given as a value.", "Part of Ce 5d lies far down, among the s bands, which pull its lower mark down to −11.0 eV, and can pull its centre too, which comes out at −2.86 eV, so neither is given as a value.", "The remaining notes are on the crystal's structure and ground state.", "Its Ce comes out tetravalent, with no moment, which is doubtful in a compound without N, O, F or Cl: in our tests Ce was trivalent in all 30 such compounds that had a gap and a measured structure, though most of their formulas ask for that. So the real crystal, if it exists, may have moments on Ce, and then a narrower gap or none, whatever the method's usual error."]}, "run_times": {"this_property": ["Our DFT code, r²SCAN+rVV10 single point with density of states (12 atoms, 112 k-points, 637-point k-mesh for the density of states): 76 s on 16 vCPUs (Intel Xeon)."]}}